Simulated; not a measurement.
{"formula": "Y6Cu2Zn", "space_group": "Immm", "property": "Bader charges", "method": {"name": "r²SCAN, with Bader's analysis of the density", "program": "our DFT code", "known_error": "In our tests on over 100 crystals, our DFT code's and VASP's mean charges of an element differed by 0.01 e in the median, and by about 0.3 e at most, in perchlorates, where our DFT code's match a calculation with all the electrons."}, "notes": ["Sites are numbered by element in the order of the structure's list, and are given only where an element's atoms differ by 0.05 e or more.", "A Bader charge is not an oxidation state: in a salt it's usually smaller, and in an alloy it also counts how the atoms share the space.", "Our own script averages the atoms' charges, and gives any maximum of the density on a bond between two like atoms of a non-metal or metalloid to those atoms.", "Electrons between the atoms, as in an electride, count as an atom's unless the density has a maximum there."], "caution": "The crystal's structure or ground state is in some doubt; see the notes after the results.", "values": {"mean_charges_e": {"Y": 1.04, "Cu": -1.95, "Zn": -2.33}, "charges_of_unlike_sites_e": {"Y1": 0.74, "Y2": 1.17, "Y3": 1.2, "Cu1": -1.98, "Cu2": -1.92, "Zn1": -2.47, "Zn2": -2.19}, "mean_basin_volumes_Å3": {"Y": 22.7, "Cu": 28.4, "Zn": 38.5}}, "structure": {"cell": {"a": 9.484, "b": 9.754, "c": 10.004}, "sites": [["Y", "8l", 0, 0.311, 0.2419], ["Y", "8m", 0.1969, 0, 0.1743], ["Y", "8n", 0.2765, 0.3214, 0], ["Cu", "4g", 0, 0.1502, 0], ["Cu", "4i", 0, 0, 0.3812], ["Zn", "2b", 0, 0.5, 0.5], ["Zn", "2d", 0.5, 0, 0.5]], "relaxed_in": "r²SCAN", "starting_structure": "a calculated one from the Alexandria database"}, "ground_state": {"method": "r²SCAN", "program": "our DFT code", "energy_above_hull_meV_per_atom": 26, "magnetic_order": "ferromagnetic", "kind_of_order_is_decided_in_this_method": false}, "notes_on_the_results": {"notes": ["The remaining notes are on the crystal's structure and ground state.", "DFT often gives a metal weak moments that the real one lacks, so this one's may not be real."]}, "run_times": {"this_property": ["Our DFT code, r²SCAN single point with Bader charges (18 atoms, 192 k-points, spin-polarised): 86 s on 16 vCPUs (AMD EPYC)."]}}